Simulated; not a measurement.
{"formula": "Rb(NH3)2Br", "space_group": "C2/c", "property": "spin–orbit splittings at the band edges", "method": {"name": "r²SCAN with spin–orbit coupling", "program": "dft", "known_error": "In our tests on 11 semiconductors with no atom heavier than tellurium, r²SCAN's split-off energies were typically 5% under the measured ones (in Carrier and Wei, arXiv:cond-mat/0403409), while its gaps are usually too narrow, and its spin splittings have had only one test against measurement (Sakano et al., arXiv:1205.3005)."}, "notes": ["The bands, and so the gap, were made self-consistent with spin–orbit coupling, with no atom moved.", "The crystal has an inversion, which with time reversal keeps every level twofold, so no band's spins are split.", "The remaining notes are on the crystal's structure and ground state.", "The gap in r²SCAN+rVV10 is typically 20 to 30% too narrow, by our tests."], "caution": "The crystal's structure or ground state is in some doubt; see the notes after the results.", "structure": {"cell": {"a": 11.295, "b": 8.3, "c": 7.039, "beta": 127}, "sites": [["Rb", "4e", 0, 0.2097, 0.25], ["N", "8f", 0.2068, 0.4512, 0.26], ["H", "8f", 0.1215, 0.4468, 0.0831], ["H", "8f", 0.2139, 0.4339, 0.8162], ["H", "8f", 0.2024, 0.0691, 0.7353], ["Br", "4e", 0, 0.7994, 0.25]], "relaxed_in": "r²SCAN+rVV10", "starting_structure": "a calculated one from the Alexandria database"}, "values": {"r²SCAN_gap_without_the_coupling_eV": 4.72, "r²SCAN_gap_with_the_coupling_eV": 4.64, "valence_top_at": "Γ", "conduction_bottom_at": "Γ", "valence_spin_splitting_meV": 0, "valence_spin_splitting_coefficient_α_eV_Å": 0, "conduction_spin_splitting_meV": 0, "conduction_spin_splitting_coefficient_α_eV_Å": 0}, "ground_state": {"method": "r²SCAN+rVV10", "program": "dft", "energy_above_hull_meV_per_atom": 16, "magnetic_order": "none"}, "notes_on_the_results": {"notes": ["Without the coupling, neither edge is a threefold level that lies clear of the other bands, so no split-off energy is given.", "The remaining notes are on the crystal's structure and ground state.", "The crystal's relaxation moved far from the starting structure.", "The crystal's strongest bonds, judged by their lengths, formed chains before its relaxation, and now form a three-dimensional network."]}, "run_times": {"this_property": ["r²SCAN single point (20 atoms, 36 k-points): 9 s on 4 vCPUs (Intel Xeon).", "r²SCAN single point (20 atoms, 144 k-points): 6 s on 16 vCPUs (Intel Xeon).", "r²SCAN single point with band energies (20 atoms, 36 k-points, bands at 68 k-points): 6 s on 16 vCPUs (AMD EPYC).", "r²SCAN single point with band energies (20 atoms, 36 k-points, bands at 5 k-points): 9 s on 4 vCPUs (Intel Xeon).", "r²SCAN+SOC single point with band energies (20 atoms, 36 k-points, with a search for the band edges over many further k-points): 16 s on 16 vCPUs (Intel Xeon).", "Together these used 8.7 vCPU-minutes."]}}